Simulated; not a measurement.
{"formula": "BaV2O6·H2O", "space_group": "P2_12_12_1", "property": "relaxed structure and ground state", "method": {"name": "r²SCAN+D3", "program": "dft", "in_general": "The crystal is relaxed with density functional theory in a plane-wave PAW code, using r²SCAN+D3, with spin. That is r²SCAN, a meta-GGA functional, with the D3(BJ) correction for dispersion forces. DFT starts from a learned potential's guess (PET-MAD or PET-OMat) where that lies near the starting structure, and from the starting structure too where the guess goes far. A few collinear magnetic orders are tried wherever a moment survives, and the relaxation keeps the starting symmetry unless such an order lowers it. All this is at 0 K, for perfectly ordered crystals, without zero-point energy, spin–orbit coupling or a Hubbard U. D3 adds an attraction between pairs of atoms, whose strength goes by their elements and their numbers of neighbours. It is used with Becke–Johnson damping and without its three-body term. D4 has one, but its pair terms differ too, since they depend on charges and have other fitted numbers. In the binding between layers, chains or molecules, that difference outweighed the triples in about half of 38 crystals that we compared. For some elements the pairs' strength can change abruptly with the number of neighbours, which put steps of up to 75 meV per atom in the energies of their measured crystals as we scaled the cells. Such steps turned up with Cr, Mn, Fe, Co, Ni, Ge, Mo, Tc, Ru, Pd, In, Sn, W, Re, Tl and Pb, though seldom with some of them."}, "structure": {"cell": {"a": 7.355, "b": 8.982, "c": 9.605}, "sites": [["Ba", "4a", 0.2397, 0.1014, 0.4767], ["V", "4a", 0.0357, 0.769, 0.6764], ["V", "4a", 0.2278, 0.4941, 0.4951], ["O", "4a", 0.0076, 0.239, 0.6581], ["O", "4a", 0.0561, 0.592, 0.5917], ["O", "4a", 0.1129, 0.3792, 0.3935], ["O", "4a", 0.1146, 0.8566, 0.3274], ["O", "4a", 0.1378, 0.606, 0.0935], ["O", "4a", 0.1462, 0.3764, 0.8947], ["O", "4a", 0.2234, 0.8673, 0.6713], ["H", "4a", 0.0156, 0.8705, 0.2607], ["H", "4a", 0.1515, 0.754, 0.3169]], "relaxed_in": "r²SCAN+D3", "starting_structure": "one from the Crystallography Open Database (Avtamonova et al., Izvestiya Akademii Nauk SSSR, Neorganicheskie Materialy, 1988), to which we added H by geometry", "before_relaxation": {"space_group": "P2_12_12_1", "cell": {"a": 7.412, "b": 9.011, "c": 9.741}, "sites": [["Ba", "4a", 0.2448, 0.0999, 0.4794], ["V", "4a", 0.0343, 0.7667, 0.6771], ["V", "4a", 0.2296, 0.4954, 0.4953], ["O", "4a", 0.0089, 0.2387, 0.6584], ["O", "4a", 0.054, 0.5894, 0.5916], ["O", "4a", 0.118, 0.3785, 0.396], ["O", "4a", 0.125, 0.861, 0.321], ["O", "4a", 0.1341, 0.6052, 0.0925], ["O", "4a", 0.144, 0.3736, 0.8959], ["O", "4a", 0.2213, 0.8639, 0.6709], ["H", "4a", 0.0615, 0.8351, 0.2348], ["H", "4a", 0.1735, 0.7696, 0.3637]]}}, "values": {"volume_Å3_per_atom": 13.22, "density_g_per_cm3": 3.7, "formation_energy_eV_per_atom": -2.401, "band_gap_eV": 3.51, "least_direct_gap_eV": 3.55, "magnetic_order": "none"}, "notes_on_the_results": {"notes": ["Relaxed BaV₂O₆·H₂O: space group P2_12_12_1, 48 atoms in the primitive cell, 13.22 Å³ per atom, 3.70 g/cm³", "Neighbours: Ba has 10 O at 2.73 to 3.02 Å [1 more O at 3.55 Å]. V1 and V2 have 4 O at 1.64 to 1.80 Å [VO₄ tetrahedron, angles 105 to 113°]. O1, O3, O5 and O7 have 1 V at 1.64 to 1.65 Å and 2 Ba at 2.73 to 3.02 Å. O2 has 2 V at 1.79 and 1.80 Å (137° apart) and 1 Ba at 2.98 Å. O4 has 2 H at 0.97 and 0.98 Å (105° apart) and 1 Ba at 2.78 Å. O6 has 2 V at 1.77 and 1.78 Å (163° apart). H1 has 1 O at 0.98 Å, and faces 1 O at 1.76 Å (O–H···O 163°). H2 has 1 O at 0.97 Å, and faces 1 O at 2.04 Å (O–H···O 136°). The shortest V–V distance is 3.34 Å and Ba–V 3.52 Å.", "DFT ends in this structure both from the starting structure and from a learned potential's guess.", "Formation energy: −2.401 eV per atom, from bcc Ba (space group Im-3m), bcc V (space group Im-3m), O₂ molecules and H₂ molecules.", "Magnetism: no moments survive from a start with parallel spins.", "Band gap (r²SCAN+D3): 3.51 eV, indirect, from Γ to the zone-boundary point k = (0.5, 0.5, 0). The least direct gap is 3.55 eV, at Γ. Here k is in the reciprocal axes of the conventional cell."]}, "run_times": {"this_calculation": ["The learned potential PET-OMat, first guess at the structure, which DFT may not use (48 atoms): 13 s on 4 vCPUs (Intel Xeon).", "r²SCAN+D3 single point, 3 runs (48 atoms): from 34 s (3×3×3 k-mesh, spin-polarised) to 45 s (72 k-points) on 16 vCPUs (Intel Xeon), summing to 2.0 min.", "r²SCAN+D3 relaxation, 2 runs (48 atoms): 28 s (12 k-points, 7 steps) and 49 s (3×3×3 k-mesh, 11 steps) on 16 vCPUs.", "r²SCAN+D3 single point with band energies, 2 runs (48 atoms, 3×3×3 k-mesh): 14 s (bands at 8 k-points) and 33 s (bands at 43 k-points) on 16 vCPUs (AMD EPYC).", "s-dftd3, D3 dispersion energies at several volumes (48 atoms): 1 s on 4 vCPUs (Intel Xeon).", "Together these used 66 vCPU-minutes."]}}